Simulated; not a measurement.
{"formula": "Y2Ti2O7", "space_group": "Cmc2_1", "property": "large polarons", "method": {"name": "r²SCAN, by Fröhlich's model and Feynman's solution of it, from the band masses, the Born charges and the vibrations at Γ", "program": "dft", "known_error": "In our tests on six simple semiconductors and halides, the electrons' coupling lay within 20% of the value that follows from measurements in five (listed by Devreese, arXiv:cond-mat/0004497) and was half of it in CuCl (whose measured phonon we took from memory), and holes, edges of d or f bands and compounds of Pb, Bi or Po weren't tested."}, "notes": ["Masses are in electron masses, at the polar phonons' energy from each band edge, and α is the Fröhlich coupling. The model leaves out short-range forces, which can trap a carrier whatever its α.", "Here k is in the reciprocal vectors of the cell that is given.", "The remaining notes are on the crystal's structure and ground state.", "In a wide-gap oxide of Ti, V, Nb, Ta, Mo or W, the gap in r²SCAN is typically 0 to 15% below the measured edge of absorption, by our tests."], "caution": "The crystal's structure or ground state is in some doubt; see the notes after the results.", "structure": {"cell": {"a": 3.704, "b": 25.003, "c": 5.611}, "sites": [["Y", "4a", 0, 0.0472, 0], ["Y", "4a", 0, 0.206, 0.4433], ["Ti", "4a", 0, 0.3377, 0.5011], ["Ti", "4a", 0, 0.4338, 0.0271], ["O", "4a", 0, 0.046, 0.5845], ["O", "4a", 0, 0.1476, 0.0683], ["O", "4a", 0, 0.2771, 0.707], ["O", "4a", 0, 0.2982, 0.235], ["O", "4a", 0, 0.3711, 0.8945], ["O", "4a", 0, 0.4113, 0.3652], ["O", "4a", 0, 0.4789, 0.7551]], "relaxed_in": "r²SCAN", "starting_structure": "a guess, made by putting other elements into another crystal's structure, and relaxing or resizing it with learned potentials"}, "values": {"electron_frohlich_coupling": 5.98, "electron_polaron_binding_meV": null, "electron_polaron_mass_m_e": null, "hole_frohlich_coupling": null, "hole_polaron_binding_meV": null, "hole_polaron_mass_m_e": null, "mean_longitudinal_polar_phonon_meV": 65}, "ground_state": {"method": "r²SCAN", "program": "dft", "energy_above_hull_meV_per_atom": 61, "magnetic_order": "none"}, "notes_on_the_results": {"notes": ["ε∞ is 4.81 and ε₀ is 35.1, and 1/ε∞ − 1/ε₀, as a mean over directions, is 0.178. The longitudinal polar modes that screen most lie between 26 and 108 meV. One mean stands for them only roughly.", "Electrons, at a point near k = (0, 1, 0.28): the conductivity mass is 3.1, and α uses ⟨√m⟩² = 4.7. Summed over the polar modes, α is 5.98, and with a mean phonon of 64 meV the length √(ħ/2mω) is 3.6 Å. The polaron is bound by 426 meV, and its mass is 49. With the band's anisotropy, the coupling adds to the polaron's mass, to first order, as α = 9.25 would in a round band. By direction and band, the masses run from about 1.1 to 19 or more, so one mass stands for them only roughly. The polaron's binding and mass count as no value, since so strongly coupled a carrier may well trap itself and hop, which a large polaron's model doesn't describe.", "Holes, at a point near k = (0.45, 0.96, 0.24): the conductivity mass is 7.1, and α uses ⟨√m⟩² = 7.1. Summed over the polar modes, α is 7.29, and with a mean phonon of 64 meV the length √(ħ/2mω) is 2.9 Å. The polaron is bound by 552 meV, and its mass is 130. By direction and band, the masses run from about 2.3 to 13 or more, so one mass stands for them only roughly. The polaron's binding and mass are unsure, since so strongly coupled a carrier may well trap itself and hop, which a large polaron's model doesn't describe. None of these numbers for the holes counts as a value, since in some directions their band turns back short of the energy at which its mass is fitted, so that the fitted masses jump from one direction to the next, and since in r²SCAN another valley at a point near k = (0, 0, 0.44), or a flat stretch of the band, lies within 0.05 eV of their edge, and the model leaves that out.", "Each band within 0.12 eV of an edge is calculated out to 0.4 Å⁻¹ from it, and interpolated smoothly between the calculated directions. The conductivity mass is from the carriers' mean squared speed in those bands, by Boltzmann's weights. Their kT is set to two fifths of the phonons' energy, so that a parabolic band's current would be carried at that energy.", "For the coupling and the range of masses, a band is taken as a parabola in each direction, which understates α and the polaron's mass where it flattens further out. Where it doesn't reach the phonons' energy, the parabola is fitted where it comes nearest to that, and is rough. In the coupling, a split-off band counts by its Boltzmann factor at 300 K, or is left out if it's over 0.04 eV away and flat in some direction. A polaron's mass is the conductivity mass times the factor that Feynman's whole solution gives for the ellipsoid that best fits its band.", "The remaining notes are on the crystal's structure and ground state.", "The crystal lies 61 meV per atom above another structure of this formula, one built by analogy with a form of Nd₂Ti₂O₇, in space group P2_1.", "Another structure of this formula, a measured one (COD 4030878) in space group Fd-3m, lies 52 meV per atom below the crystal."]}, "run_times": {"this_property": ["r²SCAN DFPT Γ-point phonons, permittivity and Born charges with their ground state (22 atoms, 48 k-points, further k-points of its own for the field's response): 82 s on 16 vCPUs (Intel Xeon).", "r²SCAN DFPT Γ-point phonons with their ground state (22 atoms, 160 k-points): 3.1 min on 16 vCPUs (Intel Xeon).", "r²SCAN single point with band energies, 2 runs (22 atoms, 48 k-points): 30 s (bands at 106 k-points) and 64 s (bands at 393 k-points) on 16 vCPUs (Intel Xeon).", "r²SCAN single point with band energies, 5 runs (22 atoms, 48 k-points): from 18 s (bands at 1 k-point) to 42 s (bands at 29 k-points) on 4 vCPUs (Intel Xeon), summing to 2.1 min.", "Together these used 1.7 vCPU-hours."]}}